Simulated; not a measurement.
{"formula": "C6H5NO5S", "space_group": "P-1", "property": "orbital make-up of the electronic states", "method": {"name": "r²SCAN+rVV10, with Löwdin's projections of the states", "program": "our DFT code", "known_error": "In our tests on 61 crystals, our DFT code and VASP agreed within 0.05 eV on a centre and 1 point on a share nine times in ten, but another choice of orbitals often changes a share by 10 to 60% of itself, and typically moves a centre by 0.1 eV, or by 0.3 for an early metal's d and 0.7 for a metal's p."}, "notes": ["Our DFT code projects the states on free atoms' orbitals, made orthogonal by Löwdin's method, and our own script averages over energy, so counts and shares are approximate.", "A shell's centre is the mean energy of the middle 80% of its filled states, over all its element's atoms, and its marks are the means around their 10% and 90% points. Its count includes its share of the bonds, so a formally empty shell has one too.", "Energies are from the valence-band top, and states are counted down to −12 eV. A shell may have gaps between its marks, so its centre is a mean and needn't be a level. Weight in a distant band can pull a mark far out, and the centre too.", "The shares of the highest filled and the lowest empty state are means over any states that are degenerate with them. Those within 0.3 eV can differ, since a flatter band nearby can outweigh that state.", "The rest of the states lies in shells that aren't named, such as most elements' outer s, or in no orbital, as between the atoms.", "The remaining notes are on the crystal's structure and ground state.", "In a crystal of molecules, the gap in r²SCAN+rVV10 was typically 35 to 45% narrower than by G₀W₀ in our tests."], "caution": "Some of these results are doubtful; see the notes after them.", "values": {"filled_shells": {"C 2p": {"electrons_per_atom": 2.6, "centre_eV": -5.0, "lower_mark_eV": -10.3, "upper_mark_eV": -1.2}, "H 1s": {"electrons_per_atom": 0.6, "centre_eV": -6.3, "lower_mark_eV": -10.7, "upper_mark_eV": -3.2}, "O 2p": {"electrons_per_atom": 4.8, "centre_eV": -2.78, "lower_mark_eV": -6.9, "upper_mark_eV": -0.3}, "N 2p": {"electrons_per_atom": 3.5, "centre_eV": -6.62, "lower_mark_eV": -11.1, "upper_mark_eV": -2.2}, "S 3p": {"electrons_per_atom": 1.5, "centre_eV": -6.42, "lower_mark_eV": -10.6, "upper_mark_eV": -3.9}}, "shares_within_0.3_eV_of_the_valence_band_top_percent": {"O 2p": 89, "C 2p": 9, "the rest": 1}, "shares_within_0.3_eV_of_the_conduction_band_bottom_percent": {"C 2p": 71, "N 2p": 21, "O 2p": 4, "S 3p": 1, "the rest": 4}, "shares_of_the_highest_filled_state_percent": {"O 2p": 89, "C 2p": 9, "the rest": 2}, "shares_of_the_lowest_empty_state_percent": {"C 2p": 71, "N 2p": 22, "O 2p": 3, "the rest": 3}}, "structure": {"cell": {"a": 6.721, "b": 7.773, "c": 8.622, "alpha": 61.34, "beta": 84.53, "gamma": 65.39}, "sites": [["C", "2i", 0.0962, 0.1975, 0.2693], ["C", "2i", 0.0911, 0.471, 0.3218], ["C", "2i", 0.1278, 0.4017, 0.7498], ["C", "2i", 0.1241, 0.6803, 0.8044], ["C", "2i", 0.2359, 0.4801, 0.8103], ["C", "2i", 0.2507, 0.7532, 0.875], ["H", "2i", 0.1892, 0.5174, 0.3732], ["H", "2i", 0.2126, 0.2448, 0.7572], ["H", "2i", 0.2242, 0.879, 0.0282], ["H", "2i", 0.3543, 0.1849, 0.3875], ["H", "2i", 0.4077, 0.3842, 0.8663], ["O", "2i", 0.1201, 0.8184, 0.3775], ["O", "2i", 0.1415, 0.8299, 0.9793], ["O", "2i", 0.3373, 0.9437, 0.1395], ["O", "2i", 0.4365, 0.7318, 0.8425], ["O", "2i", 0.4476, 0.8516, 0.4389], ["N", "2i", 0.1925, 0.2771, 0.3307], ["S", "2i", 0.2664, 0.9248, 0.3104]], "relaxed_in": "r²SCAN+rVV10", "starting_structure": "a measured one from the Crystallography Open Database"}, "ground_state": {"method": "r²SCAN+rVV10", "program": "our DFT code", "energy_above_hull_meV_per_atom": 213, "magnetic_order": "none"}, "notes_on_the_results": {"notes": ["What a shell has below the lowest energy that is counted, as in the 2s bands of N, O and F, is left out, so its count can be short. That limit may run through a band here, so the marks and centres of C 2p, H 1s, N 2p and S 3p may depend on it.", "The remaining notes are on the crystal's structure and ground state.", "Its volume ends 5% smaller than in the measured structure from which it began. The calculation leaves out thermal and zero-point expansion."]}, "run_times": {"this_property": ["Our DFT code, r²SCAN+rVV10 single point with density of states (36 atoms, 4×4×4 k-mesh, 648-point k-mesh for the density of states): 91 s on 16 vCPUs (AMD EPYC)."]}}